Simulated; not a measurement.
{"formula": "NaPuBe2H8", "space_group": "P-3", "property": "electric field gradients and quadrupole couplings", "method": {"name": "r²SCAN", "program": "dft", "known_error": "In our tests on 74 crystals, none a known magnet or with a U, 83 quadrupole couplings lay typically 10% from the measured ones, but small ones can be far off, and in four salts with nearly degenerate d orbitals Fe's Mössbauer splittings were mostly 1.6 to 3 times too large."}, "notes": ["The gradients are for atoms at rest. Vzz is the tensor's principal value of largest size. A coupling is the size of eQVzz/h, for the isotope's tabulated quadrupole moment Q (Stone, IAEA, INDC(NDS)-0833, 2021). A site's number counts its element's sites in the structure's order.", "Spin–orbit coupling is left out, which can move the gradients at and beside Pu. In our tests it moved some heavy elements' by next to nothing, and Bi's in Bi₂Se₃ by over half.", "The gradients are those of the magnetic state, whose order, uneven filling of the orbitals or slight distortion can give a site a gradient or an asymmetry that the structure's symmetry forbids. Where it makes a site's atoms differ, the largest is given. An NQR line leaves out the hyperfine field of that order, which would split it.", "Our tests had no ²H.", "The remaining notes are on the crystal's structure and ground state.", "A partly filled 5f shell has several states in r²SCAN, and a calculation can end in one that is up to 0.1 eV per atom above the lowest, with another gap and another ranking of the magnetic orders. In our tests, r²SCAN's volumes for metals with moments on plutonium ran from 6% too small to 10% too large.", "The ground state's moments on plutonium are the spins alone, without the orbital moments that spin–orbit coupling brings. The real moments on plutonium, and their order, may be quite different, and in many such metals they vanish.", "DFT can miss strong correlation in the 5f bands of plutonium, so the real states at the Fermi level may be quite different.", "r²SCAN can give a metal moments that are too large, or that the real one lacks, and can choose the wrong order."], "caution": "Some of these results are doubtful; see the notes after them.", "values": {"sites": {"Na": {"Vzz_1e21_V_per_m2": -1.58, "asymmetry": 0.0, "Vzz_axis": "along c", "isotope": "23Na", "quadrupole_coupling_size_MHz": 3.96, "highest_NQR_line_MHz": 1.98}, "Pu": {"Vzz_1e21_V_per_m2": null}, "Be": {"Vzz_1e21_V_per_m2": 0.33, "asymmetry": 0.0, "isotope": "9Be", "quadrupole_coupling_size_MHz": 0.426, "highest_NQR_line_MHz": 0.213}, "H1": {"Vzz_1e21_V_per_m2": 0.57, "asymmetry": 0.0, "isotope": "2H", "quadrupole_coupling_size_MHz": 0.039, "highest_NQR_line_MHz": 0.03}, "H2": {"Vzz_1e21_V_per_m2": 0.92, "asymmetry": 0.54, "isotope": "2H", "quadrupole_coupling_size_MHz": 0.063, "highest_NQR_line_MHz": 0.056}}}, "structure": {"cell": {"a": 4.505, "c": 7.181}, "sites": [["Na", "1a", 0, 0, 0], ["Pu", "1b", 0, 0, 0.5], ["Be", "2d", "1/3", "2/3", 0.2949], ["H", "2d", "1/3", "2/3", 0.4996], ["H", "6g", 0.0898, 0.3292, 0.2437]], "relaxed_in": "r²SCAN", "starting_structure": "a calculated one from the Alexandria database"}, "ground_state": {"method": "r²SCAN", "program": "dft", "energy_above_hull_meV_per_atom": 24, "magnetic_order": "ferromagnetic", "kind_of_order_is_decided_in_this_method": false}, "notes_on_the_results": {"notes": ["In 10²¹ V/m², Vzz comes out as −0.38 (asymmetry 0.00) at Pu. That isn't given as a value, since the f shell may be partly filled, and this calculation can't be relied on for which of its orbitals are filled.", "At Be, H1 and H2, a coarser mesh of k-points may change the gradient by up to a quarter, or by 0.04 × 10²¹ V/m² where it is small.", "The remaining notes are on the crystal's structure and ground state.", "The magnetic order is undecided, since the lowest states are too close to rank with confidence.", "The ground state's bands, in r²SCAN, touch or overlap only slightly, and that functional can close a real gap.", "Spin–orbit coupling takes the ground state's density of states at the Fermi level from 0.03 to 0.26 per eV per atom."]}, "run_times": {"this_property": ["r²SCAN single point with electric field gradients, 2 runs (12 atoms, spin-polarised): 15 s (847 k-points) and 40 s (1,536 k-points) on 16 vCPUs (Intel Xeon)."]}}